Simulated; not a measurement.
{"formula": "Ag9ZnIn2", "space_group": "P4/mmm", "property": "orbital make-up of the electronic states", "method": {"name": "r²SCAN, with Löwdin's projections of the states", "program": "our DFT code", "known_error": "In our tests on 61 crystals, our DFT code and VASP agreed within 0.05 eV on a centre and 1 point on a share nine times in ten, but another choice of orbitals often changes a share by 10 to 60% of itself, and typically moves a centre by 0.1 eV, or by 0.3 for an early metal's d and 0.7 for a metal's p."}, "notes": ["Our DFT code projects the states on free atoms' orbitals, made orthogonal by Löwdin's method, and our own script averages over energy, so counts and shares are approximate.", "A shell's centre is the mean energy of the middle 80% of its filled states, over all its element's atoms, and its marks are the means around their 10% and 90% points. Its count includes its share of the bonds, so a formally empty shell has one too.", "In our tests against measurement (in arXiv:1505.05245 and arXiv:2007.11150), r²SCAN put the d states of Zn and Cd 1.6 to 3.2 eV too high.", "Energies are from the Fermi level, and states are counted down to −12 eV, or −17 for Zn 3d, In 5s and In 5p. A shell may have gaps between its marks, so its centre is a mean and needn't be a level. Weight in a distant band can pull a mark far out, and the centre too.", "Densities of states are of both spins, and are converged to about 5%, except beside narrow peaks and in dips. Those at the Fermi level are averaged over about 0.1 eV, so beside a steep edge they take in its tail.", "These states are calculated without spin–orbit coupling, which would split In 5p."], "caution": "Some of these results are doubtful; see the notes after them.", "values": {"filled_shells": {"Ag 4d": {"electrons_per_atom": 9.8, "centre_eV": -5.11, "lower_mark_eV": -6.3, "upper_mark_eV": -3.9}, "Zn 3d": {"electrons_per_atom": 10.0, "centre_eV": -7.71, "lower_mark_eV": -7.8, "upper_mark_eV": -7.1}, "In 5s": {"electrons_per_atom": 1.4, "centre_eV": -5.97, "lower_mark_eV": -8.5, "upper_mark_eV": -1.4}, "In 5p": {"electrons_per_atom": 2.6, "centre_eV": -3.37, "lower_mark_eV": -6.5, "upper_mark_eV": -0.5}}, "states_at_the_fermi_level_per_eV_per_atom": 0.25, "mean_states_per_eV_per_atom_in_ranges_from_the_fermi_level": {"−1.5 to 0 eV": 0.28, "−0.3 to 0 eV": 0.24, "0 to 0.3 eV": 0.27, "0 to 1.5 eV": 0.27}, "shares_at_the_fermi_level_percent": {"In 5p": 35, "Ag 4d": 11, "In 5s": 6, "the rest": 47}, "states_at_the_fermi_level_per_eV_per_atom_of_its_element": {"Ag 4d": 0.037, "Zn 3d": 0.004, "In 5s": 0.091, "In 5p": 0.52}}, "structure": {"cell": {"a": 4.171, "c": 12.234}, "sites": [["Ag", "1a", 0, 0, 0], ["Ag", "2e", 0, 0.5, 0.5], ["Ag", "2g", 0, 0, 0.3277], ["Ag", "4i", 0, 0.5, 0.1569], ["Zn", "1c", 0.5, 0.5, 0], ["In", "2h", 0.5, 0.5, 0.3289]], "relaxed_in": "r²SCAN", "starting_structure": "a calculated one from the Alexandria database"}, "ground_state": {"method": "r²SCAN", "program": "our DFT code", "energy_above_hull_meV_per_atom": 17, "magnetic_order": "none"}, "notes_on_the_results": {"notes": ["Within 1.5 eV of the Fermi level the density of states, per eV and atom and averaged over about 0.1 eV, is highest (0.33) at −0.65 eV. Within 1.5 eV of the Fermi level it is lowest (0.24) at −0.15 eV.", "The rest of the states lies in shells that aren't named, such as most elements' outer s, or in no orbital, as between the atoms. At the Fermi level it is so large that the named shells are a poor description. Most metals' empty p shells aren't projected on, so their neighbours' counts and shares take in part of that weight."]}, "run_times": {"this_property": ["Our DFT code, r²SCAN single point with density of states (12 atoms, 243 k-points, 1,536-point k-mesh for the density of states): 21 s on 16 vCPUs (AMD EPYC)."]}}